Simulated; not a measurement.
{"formula": "NaBrO3", "space_group": "P2_13", "property": "elastic stiffness", "method": {"name": "r²SCAN, from the stresses under strains of about 1% with the atoms relaxed, at 0 K", "program": "dft", "known_error": "In our tests of r²SCAN on semiconductors and insulators without moments, the bulk modulus was typically 6% from the measured one (167 crystals), and the shear modulus 4%, mostly too high (57)."}, "notes": ["The constants are the independent ones, in Voigt's notation.", "The first three moduli are a polycrystal's, as Hill's means of Reuss's and Voigt's bounds, and they give the sound speeds and the Debye temperature. The hydrostatic bulk modulus is a single crystal's, in the limit of zero pressure. The minimum conductivity is Cahill's estimate of what vibrations alone would carry in the same solid fully disordered, at high temperature, and isn't the crystal's.", "An elastically stable crystal can still have unstable vibrations.", "The remaining notes are on the crystal's structure and ground state.", "The gap in r²SCAN is typically 20 to 30% too narrow, by our tests."], "values": {"bulk_modulus_GPa": 32.6, "shear_modulus_GPa": 18.8, "young_modulus_GPa": 47.3, "poisson_ratio": 0.26, "elastically_stable": true, "elastic_constants_GPa": {"C11": 62.5, "C12": 17.7, "C44": 16.7}, "density_g_per_cm3": 3.38, "hydrostatic_bulk_modulus_GPa": 32.6, "bulk_modulus_bounds_GPa": [32.6, 32.6], "shear_modulus_bounds_GPa": [18.7, 19.0], "universal_anisotropy_index": 0.09, "bulk_over_shear_modulus": 1.73, "young_moduli_along_x_y_z_GPa": [54.7, 54.7, 54.7], "linear_compressibilities_along_x_y_z_per_TPa": [10.2, 10.2, 10.2], "longitudinal_sound_speed_km_per_s": 4.13, "transverse_sound_speed_km_per_s": 2.36, "mean_sound_speed_km_per_s": 2.62, "debye_temperature_K": 318, "minimum_lattice_thermal_conductivity_W_per_m_K": 0.82}, "measured": ["The measured hardness is 2.31 GPa, a Vickers hardness, under 0.3 to 0.4 N, by indentation, on single crystals (Kishan Rao et al., Bulletin of Materials Science, 2002).", "The measured elastic constants are C₁₁ = 55.8 GPa, C₁₂ = 17.1 GPa and C₄₄ = 15.1 GPa, at 298 K, by ultrasonic pulse superposition (Srinivasan and Gopal, Solid State Communications, 1975).", "A hardness depends on the load, and on the sample's defects and grain size.", "Crystals usually soften as they warm, so a modulus that is measured at room temperature tends to lie below the true one at 0 K.", "Measured: C11 54.78 GPa (single crystal).", "Measured: C11 55.78 GPa (298 K, ultrasonic pulse superposition).", "Measured: C11 54.5 GPa (cubic, single crystal, 298 K).", "Measured: C12 19.1 GPa (cubic, single crystal, 298 K).", "Measured: C44 15 GPa (cubic, single crystal, 298 K).", "Measured: Debye temperature 217 K (from elastic constants, BrO3 counted as one unit).", "Measured: Debye temperature 300 K (300 K, from elastic constants, Hill average from single-crystal elastic constants, ultrasonic pulse).", "Measured: Poisson's ratio 0.265 (cubic, single crystal, 298 K, Hill average of single-crystal constants, adiabatic, ultrasonic pulse).", "Measured: Poisson's ratio 0.263 (cubic, single crystal, 300 K, Hill average of single-crystal constants, adiabatic, ultrasonic pulse).", "Measured: bulk modulus 29.96 GPa (cubic, single crystal, 298 K, Hill average of single-crystal constants, adiabatic, ultrasonic pulse).", "Measured: bulk modulus 29.71 GPa (cubic, single crystal, 300 K, Hill average of single-crystal constants, adiabatic, ultrasonic pulse).", "Measured: bulk modulus 30.8 GPa (298 K, adiabatic).", "Measured: density 3.339 g/cm³.", "Measured: density 3.34 g/cm³ (290.7 K).", "Measured: longitudinal speed of sound 3.954 km/s (cubic, single crystal, 298 K, Hill average of single-crystal constants, adiabatic, ultrasonic pulse).", "Measured: longitudinal speed of sound 3.945 km/s (cubic, single crystal, 300 K, Hill average of single-crystal constants, adiabatic, ultrasonic pulse).", "Measured: shear modulus 16.69 GPa (cubic, single crystal, 300 K, Hill average of single-crystal constants, adiabatic, ultrasonic pulse).", "Measured: transverse speed of sound 2.235 km/s (cubic, single crystal, 298 K, Hill average of single-crystal constants, adiabatic, ultrasonic pulse)."], "structure": {"cell": {"a": 6.671}, "sites": [["Na", "4a", 0.0774, 0.0774, 0.0774], ["Br", "4a", 0.4039, 0.4039, 0.4039], ["O", "12b", 0.0058, 0.2147, 0.4017]], "relaxed_in": "r²SCAN", "starting_structure": "a measured one from the Crystallography Open Database"}, "ground_state": {"method": "r²SCAN", "program": "dft", "energy_above_hull_meV_per_atom": 127, "magnetic_order": "none"}, "run_times": {"this_property": ["r²SCAN relaxation in a fixed cell for the elastic constants, 2 runs (20 atoms, 54 k-points, 6 steps): 17 s each on 16 vCPUs (AMD EPYC).", "r²SCAN relaxation in a fixed cell for the elastic constants (20 atoms, 54 k-points, 1 step): 9 s on 4 vCPUs (AMD EPYC).", "Together these used 9.7 vCPU-minutes."]}}